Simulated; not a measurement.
{"material": "amorphous SiO₂/largely crystalline HfO₂ with an oxide layer of 75% Al and 25% Ac", "family": "dipole layers between amorphous silica and largely crystalline hafnia", "design": {"dopant": "Ac", "codopant": "Al", "share": 75}, "added_cations_1e14_per_cm2": {"Ac": 1.81, "Al": 5.44}, "method": "Learned potentials made this structure. NEP89 quenched the two films, and PET-MAD relaxed them, and then, with every mass set to 25 u, melted the middle of the stack at 5000 K, held it at 3200 K for 4.5 ps, cooled it to 1400 K in 9 ps and then to 100 K, and relaxed it. r²SCAN at 500 eV (PAW, Γ point, dipole correction) then relaxed it for up to 12 steps, towards 0.12 eV/Å. Atoms tagged 0 stayed where the potentials put them, and those tagged 2 moved as one body. The undoped stacks' and crystalline oxides' values were calculated beforehand in the DFT code, with the same PAW files. A threshold shift is the vacuum step of a blank, which is the same stack with a layer of HfO₂, less this stack's.", "check_against_measurements": "This method missed its check: for six elements, differences between mean shifts were 0.32 V off, where 0.25 was allowed and predicting no change gives 0.44. That supports a large change's direction, and not its size. The other quantities are unchecked. No measured shift was compared for Ac. Measured with Al alone, in other stacks: +40 mV for each 10¹⁴/cm² (Suarez-Segovia et al., IEEE Electron Device Letters), and +0.12 V for 0.56 nm of its oxide (Zheng et al., IEEE Transactions on Electron Devices, 2022).", "limits": "There is no silicon channel, gate metal or fixed charge, and the layer was put at the interface by hand. The potentials have no explicit long-range electrostatics. PET-MAD's energies favour large dipoles more than r²SCAN's do, so it probably exaggerates differences between layers. The slab's free faces can set its gap. The melt's height is fixed by an assumed volume for each oxide, which the added thickness mostly repeats.", "note": "This is one small glass. Its step scatters from glass to glass by 0.6 to 1.2 V, depending on the layer, so only the mean of many is a prediction. A state's shares are as the DFT code divides it among the atoms, and another division would give other shares.", "zero_of_the_shifts": "The blank only adds HfO₂ to HfO₂, which should shift nothing, yet its vacuum step lies 0.26 ± 0.05 V from that of the stack with no layer, for an unknown cause. So the zero of these shifts is unsure by about that much, and those from the blank were mostly more negative than the measured ones. This layer's mean shift is negative from the blank and positive from the stack with no layer, so the calculation doesn't show which way it moves a threshold.", "threshold_shift_of_all_cells_V": {"mean": -0.082, "standard_error": 0.082, "cells": 128, "mean_from_the_stack_with_no_layer": 0.183}, "r2SCAN": {"vacuum_step_hafnia_less_silica_eV": 0.163, "slab_gap_eV": 3.158, "highest_filled_state_shares": {"O": 0.96, "Si": 0.0, "Hf": 0.04, "Al": 0.0, "Ac": 0.0}, "lowest_empty_state_shares": {"O": 0.53, "Si": 0.46, "Hf": 0.0, "Al": 0.0, "Ac": 0.0}, "threshold_shift_V": -1.551, "largest_force_left_eV_per_angstrom": 0.096, "dopants": {"Ac": {"effective_coordination_number": 5.74, "oxygen_bond_angstrom": 2.508, "share_of_its_oxygens_on_Si": 0.5, "share_of_its_oxygens_on_Hf": 0.5}, "Al": {"effective_coordination_number": 4.18, "oxygen_bond_angstrom": 1.787, "share_of_its_oxygens_on_Si": 0.33, "share_of_its_oxygens_on_Hf": 0.57}}, "Si_O_Si_bridges": 42, "oxygens_on_one_Si": 11, "O_O_bonds": 0}, "structure_from_the_learned_potentials": {"cell_angstrom": [10.5, 10.5, 29.0], "elements": "O O O Si O O Si Si O O O O O O Si O O Si Si O O O Si O O Si Si Si Si O O O Si Si O O O O O O O O O Si O Si O O O O O O Si Si Si O Si O Si O Si O O Si O Si Si O O O O O O O Hf O O O Hf O O O Hf O O O O Hf Hf Hf O Hf Hf Hf O Hf Hf O Hf O Hf Hf O O O Hf Hf O O O O O Hf O O O Hf O O O Hf Hf O Hf O Hf Hf O O O O O O O O O Hf O O O O O O O Al Ac O O O Ac Al O Al O Al Al O O O O Al O O O", "tags": "00101011101100111000011000001111010101111000110011001100011111110000110021212221121112122211212111211121221221111212221222212111111222112222121211111111111111111111", "positions_angstrom": [[1.993, 1.491, 9.046], [4.124, 2.274, 7.649], [2.032, 9.283, 12.677], [9.264, 4.665, 6.125], [8.857, 9.201, 10.384], [5.684, 2.677, 5.618], [5.281, 9.672, 9.513], [3.055, 3.173, 11.551], [7.872, 1.055, 10.308], [8.797, 4.752, 7.679], [9.768, 8.875, 13.039], [0.849, 5.732, 9.847], [2.145, 7.383, 8.109], [10.11, 0.345, 8.801], [6.155, 4.442, 10.722], [7.233, 9.485, 12.393], [3.441, 3.436, 9.974], [0.971, 0.713, 8.038], [4.201, 2.12, 6.043], [4.209, 0.537, 5.681], [8.827, 8.846, 6.134], [6.717, 1.509, 12.791], [8.676, 10.468, 9.427], [0.707, 1.694, 6.756], [6.186, 9.282, 6.114], [2.077, 8.446, 6.876], [9.853, 7.606, 6.444], [4.667, 9.713, 6.502], [6.553, 1.432, 11.209], [5.472, 7.631, 12.62], [7.324, 4.578, 11.837], [6.664, 4.754, 9.201], [0.854, 7.152, 9.074], [8.77, 3.868, 11.596], [7.365, 2.613, 7.748], [4.26, 3.607, 12.595], [4.688, 10.034, 8.09], [3.203, 7.37, 11.221], [0.967, 6.791, 12.341], [0.996, 8.291, 10.257], [8.412, 2.988, 17.877], [10.065, 7.369, 8.07], [2.804, 2.816, 5.47], [7.881, 3.848, 8.666], [5.45, 0.29, 10.592], [4.033, 4.014, 14.155], [1.689, 9.894, 7.481], [1.978, 3.761, 7.747], [9.903, 4.992, 11.988], [5.073, 5.623, 10.937], [3.549, 8.567, 6.201], [7.71, 10.076, 8.137], [6.158, 8.86, 13.47], [0.858, 5.38, 11.423], [2.926, 2.761, 8.616], [8.186, 3.61, 5.451], [1.425, 3.113, 6.362], [5.317, 8.174, 9.984], [8.573, 8.725, 11.91], [8.463, 7.124, 11.967], [4.792, 7.163, 11.269], [9.051, 2.674, 12.595], [5.916, 2.815, 10.636], [1.828, 8.118, 11.664], [9.304, 6.249, 5.708], [7.235, 2.443, 6.126], [7.643, 9.903, 6.527], [7.726, 0.898, 5.835], [8.828, 3.523, 9.98], [1.919, 4.309, 11.839], [0.268, 4.088, 5.791], [0.856, 7.983, 5.893], [8.286, 4.746, 23.496], [6.914, 4.921, 19.536], [1.742, 2.993, 23.12], [9.652, 4.68, 19.897], [8.283, 1.246, 23.492], [0.27, 9.994, 21.735], [9.656, 8.243, 22.021], [4.376, 1.342, 19.934], [5.636, 9.83, 17.398], [0.268, 2.995, 21.733], [3.45, 2.944, 19.21], [6.855, 7.233, 18.423], [3.191, 6.971, 18.581], [2.993, 10.001, 21.537], [4.961, 8.236, 19.913], [1.742, 9.994, 23.122], [1.742, 6.492, 23.116], [6.993, 6.493, 23.124], [0.016, 10.209, 18.15], [0.019, 2.966, 19.169], [4.408, 8.246, 22.018], [5.171, 10.123, 19.268], [3.036, 8.246, 23.488], [8.809, 9.995, 19.151], [8.442, 6.297, 19.34], [0.279, 2.223, 17.217], [6.989, 2.993, 23.121], [7.688, 2.98, 15.302], [7.245, 2.739, 19.487], [1.366, 6.347, 18.01], [0.593, 1.245, 23.548], [10.168, 4.13, 15.838], [3.036, 4.743, 23.487], [9.656, 1.244, 22.021], [1.719, 0.614, 17.743], [5.845, 8.248, 23.549], [5.518, 2.993, 21.73], [2.98, 2.364, 17.286], [6.998, 0.635, 19.376], [1.664, 1.858, 19.469], [6.561, 8.311, 16.695], [2.995, 6.495, 21.532], [5.666, 2.916, 18.266], [5.521, 6.496, 21.734], [4.404, 1.243, 22.021], [0.595, 4.747, 23.546], [8.252, 9.259, 17.305], [8.244, 9.994, 21.537], [6.991, 9.994, 23.12], [9.654, 4.744, 22.021], [8.286, 8.244, 23.494], [6.381, 3.926, 16.588], [0.595, 8.241, 23.547], [5.14, 6.274, 19.163], [1.656, 3.606, 16.322], [3.227, 9.912, 18.34], [1.5, 8.086, 17.002], [9.382, 1.44, 19.886], [9.813, 6.288, 17.705], [8.243, 6.494, 21.538], [0.271, 6.493, 21.727], [5.844, 4.744, 23.545], [9.27, 8.152, 19.86], [1.555, 4.3, 18.473], [4.407, 4.744, 22.016], [5.842, 1.243, 23.547], [2.989, 2.99, 21.533], [3.035, 1.246, 23.496], [4.206, 4.669, 19.915], [8.24, 2.998, 21.536], [2.247, 5.57, 16.369], [5.522, 9.995, 21.728], [9.769, 6.994, 13.13], [10.077, 9.378, 15.578], [4.059, 5.604, 14.372], [5.056, 9.897, 13.905], [4.361, 7.834, 16.285], [3.099, 0.552, 13.853], [3.176, 8.409, 17.466], [9.229, 1.143, 15.029], [8.072, 1.968, 13.866], [5.106, 3.375, 15.171], [9.221, 2.569, 16.208], [9.262, 5.661, 16.061], [1.669, 0.191, 15.796], [4.983, 5.412, 17.235], [2.589, 3.309, 14.595], [7.557, 5.538, 16.344], [3.941, 6.149, 15.998], [2.636, 1.699, 11.881], [9.78, 6.783, 14.835], [7.02, 8.338, 14.752]]}, "structure_after_r2SCAN": {"cell_angstrom": [10.5, 10.5, 29.0], "elements": "O O O Si O O Si Si O O O O O O Si O O Si Si O O O Si O O Si Si Si Si O O O Si Si O O O O O O O O O Si O Si O O O O O O Si Si Si O Si O Si O Si O O Si O Si Si O O O O O O O Hf O O O Hf O O O Hf O O O O Hf Hf Hf O Hf Hf Hf O Hf Hf O Hf O Hf Hf O O O Hf Hf O O O O O Hf O O O Hf O O O Hf Hf O Hf O Hf Hf O O O O O O O O O Hf O O O O O O O Al Ac O O O Ac Al O Al O Al Al O O O O Al O O O", "tags": "00101011101100111000011000001111010101111000110011001100011111110000110021212221121112122211212111211121221221111212221222212111111222112222121211111111111111111111", "positions_angstrom": [[1.993, 1.491, 9.046], [4.124, 2.274, 7.649], [1.941, 9.129, 12.736], [9.264, 4.665, 6.125], [8.831, 9.166, 10.312], [5.684, 2.677, 5.618], [5.141, 9.596, 9.536], [2.913, 3.009, 11.487], [7.811, 1.024, 10.274], [8.797, 4.752, 7.679], [9.613, 8.646, 12.899], [0.784, 5.703, 9.8], [2.145, 7.383, 8.109], [10.11, 0.345, 8.801], [6.081, 4.384, 10.668], [7.099, 9.351, 12.251], [3.417, 3.412, 9.973], [0.971, 0.713, 8.038], [4.201, 2.12, 6.043], [4.209, 0.537, 5.681], [8.827, 8.846, 6.134], [6.55, 1.414, 12.685], [8.664, 10.462, 9.41], [0.707, 1.694, 6.756], [6.186, 9.282, 6.114], [2.077, 8.446, 6.876], [9.853, 7.606, 6.444], [4.667, 9.713, 6.502], [6.45, 1.38, 11.113], [5.348, 7.507, 12.586], [7.217, 4.479, 11.821], [6.659, 4.754, 9.184], [0.854, 7.152, 9.074], [8.667, 3.784, 11.59], [7.365, 2.613, 7.748], [4.095, 3.458, 12.522], [4.688, 10.034, 8.09], [3.071, 7.212, 11.216], [0.856, 6.661, 12.29], [0.958, 8.264, 10.263], [7.988, 2.823, 17.693], [10.065, 7.369, 8.07], [2.804, 2.816, 5.47], [7.881, 3.848, 8.666], [5.345, 0.246, 10.556], [3.746, 3.862, 14.055], [1.689, 9.894, 7.481], [1.978, 3.761, 7.747], [9.783, 4.944, 11.965], [4.974, 5.528, 10.878], [3.549, 8.567, 6.201], [7.71, 10.076, 8.137], [6.046, 8.765, 13.376], [0.762, 5.278, 11.359], [2.926, 2.761, 8.616], [8.186, 3.61, 5.451], [1.425, 3.113, 6.362], [5.138, 8.095, 9.971], [8.44, 8.589, 11.767], [8.296, 6.995, 11.694], [4.658, 7.048, 11.245], [8.927, 2.585, 12.576], [5.857, 2.768, 10.521], [1.728, 8.005, 11.696], [9.304, 6.249, 5.708], [7.235, 2.443, 6.126], [7.643, 9.903, 6.527], [7.726, 0.898, 5.835], [8.804, 3.485, 9.972], [1.713, 4.098, 11.723], [0.268, 4.088, 5.791], [0.856, 7.983, 5.893], [7.844, 4.544, 23.261], [6.504, 4.743, 19.287], [1.3, 2.791, 22.885], [9.238, 4.497, 19.672], [7.842, 1.044, 23.257], [-0.172, 9.792, 21.5], [9.215, 8.041, 21.786], [3.962, 1.142, 19.709], [5.264, 9.688, 17.18], [-0.174, 2.793, 21.498], [3.071, 2.763, 18.984], [6.443, 7.085, 18.229], [2.798, 6.772, 18.366], [2.551, 9.799, 21.302], [4.533, 8.058, 19.684], [1.301, 9.792, 22.887], [1.301, 6.29, 22.881], [6.551, 6.291, 22.889], [-0.351, 9.999, 17.976], [-0.348, 2.785, 19.001], [3.967, 8.044, 21.784], [4.771, 9.943, 19.044], [2.595, 8.044, 23.253], [8.434, 9.8, 18.949], [8.037, 6.114, 19.086], [-0.11, 2.041, 17.068], [6.548, 2.791, 22.886], [7.365, 2.875, 15.143], [6.834, 2.52, 19.302], [0.98, 6.154, 17.805], [0.152, 1.043, 23.313], [9.792, 3.942, 15.683], [2.595, 4.541, 23.252], [9.214, 1.042, 21.786], [1.331, 0.428, 17.563], [5.404, 8.046, 23.314], [5.077, 2.791, 21.496], [2.586, 2.181, 17.075], [6.606, 0.449, 19.17], [1.288, 1.68, 19.274], [6.194, 8.164, 16.503], [2.553, 6.293, 21.298], [5.258, 2.72, 18.092], [5.079, 6.294, 21.499], [3.962, 1.041, 21.786], [0.154, 4.545, 23.311], [7.864, 9.084, 17.153], [7.802, 9.792, 21.302], [6.55, 9.792, 22.886], [9.213, 4.542, 21.786], [7.845, 8.042, 23.259], [6.054, 3.769, 16.465], [0.154, 8.039, 23.312], [4.747, 6.09, 18.963], [1.271, 3.42, 16.125], [2.851, 9.724, 18.116], [1.13, 7.879, 16.781], [8.985, 1.257, 19.664], [9.435, 6.118, 17.481], [7.801, 6.292, 21.303], [-0.171, 6.291, 21.492], [5.403, 4.542, 23.31], [8.878, 7.946, 19.641], [1.168, 4.118, 18.258], [3.966, 4.542, 21.782], [5.401, 1.041, 23.312], [2.548, 2.788, 21.299], [2.594, 1.044, 23.262], [3.795, 4.484, 19.698], [7.799, 2.796, 21.302], [1.877, 5.372, 16.165], [5.081, 9.793, 21.493], [9.546, 6.752, 12.926], [9.725, 9.149, 15.42], [3.77, 5.451, 14.225], [4.968, 9.796, 13.858], [4.008, 7.647, 16.131], [2.966, 0.479, 13.875], [2.787, 8.217, 17.274], [8.889, 0.98, 14.936], [7.85, 1.857, 13.77], [4.763, 3.168, 15.077], [8.851, 2.39, 16.093], [8.881, 5.472, 15.853], [1.307, 0.036, 15.631], [4.602, 5.213, 17.056], [2.28, 3.172, 14.416], [7.181, 5.415, 16.192], [3.564, 5.972, 15.844], [2.523, 1.523, 11.765], [9.462, 6.531, 14.62], [6.924, 8.21, 14.628]]}, "run_times": ["melt and quench of 2 cells with the learned potential PET-MAD, 64 runs (164 atoms): 2,962 to 7,570 s each on 4 vCPUs (AMD EPYC).", "r²SCAN relaxation, 128 runs (164 atoms): 256 to 1,338 s each on 16 vCPUs (AMD EPYC, Intel Xeon).", "HSE06 single point, 4 runs (164 atoms): 573 to 1,251 s each on 16 vCPUs (AMD EPYC, Intel Xeon)."]}